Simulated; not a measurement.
{"formula": "NaZnHSe", "space_group": "R-3m", "property": "phonon spectrum", "method": {"name": "harmonic phonons by finite displacements in r²SCAN", "program": "The DFT code for the forces and phonopy 4.13 for the interpolation, with our own scripts for the force constants and sums", "known_error": "In our tests of r²SCAN on insulators without moments, the highest optical frequency at Γ, without any longitudinal shift, was typically 1.3% from the measured one (91 crystals) and the entropy at 298 K 1.2% (62), with nine in ten within about 6 and 4%, but one soft polar mode was 30% too low."}, "notes": ["The force constants are from frozen waves at 8 distinct wavevectors, on a superlattice that is at least 15 Å across.", "The LO–TO splitting is from Born charges and ε∞ found by perturbation theory with r²SCAN.", "The sums over the modes are given whether or not the crystal survives to each temperature, and leave out anharmonicity and thermal expansion.", "An instability between the calculated wavevectors could be missed, as could a weak one to a uniform strain.", "The Debye temperature is that of a Debye spectrum with the same mean frequency, and can lie far from the usual one, which rests on the sound waves.", "The dispersion's lines are in the reciprocal axes of the conventional cell, and run from Γ up to the wave that doubles the primitive cell. A point with * is interpolated, which is least sure for the lowest branches, and can make a real mode imaginary. At ζ = 0 the longitudinal modes have their shift for that direction.", "Wavevectors q are in the reciprocal axes of the conventional cell.", "The remaining notes are on the crystal's structure and ground state.", "The gap in r²SCAN is typically 20 to 30% too narrow, by our tests."], "structure": {"cell": {"a": 3.957, "c": 32.312}, "sites": [["Na", "3a", 0, 0, 0], ["Na", "3b", 0, 0, 0.5], ["Zn", "6c", 0, 0, 0.2425], ["H", "6c", 0, 0, 0.1928], ["Se", "6c", 0, 0, 0.3941]], "relaxed_in": "r²SCAN", "starting_structure": "a calculated one from the Alexandria database"}, "values": {"has_imaginary_modes": false, "highest_frequency_cm-1": 1676, "optical_frequencies_at_gamma_cm-1": [51, 51, 75, 105, 105, 121, 121, 126, 178, 178, 179, 179, 187, 195, 201, 609, 609, 660, 660, 1597, 1676], "frequencies_at_zone_boundary_cm-1": {"q = (0, 0, 3/2)": [34, 34, 34, 34, 43, 56, 107, 107, 120, 120, 162, 178, 178, 179, 179, 187, 197, 220, 610, 610, 660, 660, 1663, 1676], "q = (0, 1/2, 1)": [59, 65, 69, 76, 85, 112, 117, 118, 127, 142, 155, 169, 179, 182, 183, 196, 209, 219, 597, 642, 674, 693, 1594, 1621], "q = (1/2, 0, 1/2)": [62, 64, 65, 69, 92, 107, 119, 120, 125, 145, 160, 163, 179, 182, 185, 193, 213, 216, 597, 635, 674, 699, 1593, 1622]}, "dispersion_cm-1": {"(ζ, 0, 0)": {"ζ = 0": [0, 0, 0, 51, 51, 75, 105, 105, 121, 125, 126, 178, 178, 179, 187, 195, 201, 226, 609, 660, 660, 669, 1597, 1676], "ζ = 3/8*": [59, 62, 64, 66, 83, 102, 117, 125, 126, 150, 152, 158, 179, 181, 182, 192, 214, 220, 598, 635, 672, 698, 1588, 1632], "ζ = 3/4": [45, 56, 60, 62, 75, 92, 114, 122, 124, 130, 141, 166, 178, 180, 184, 188, 212, 223, 602, 650, 667, 681, 1586, 1650], "ζ = 9/8*": [28, 34, 49, 53, 63, 71, 108, 115, 120, 126, 129, 177, 178, 180, 185, 194, 208, 216, 608, 642, 661, 673, 1609, 1668], "ζ = 3/2": [59, 65, 69, 76, 85, 112, 117, 118, 127, 142, 155, 169, 179, 182, 183, 196, 209, 219, 597, 642, 674, 693, 1594, 1621]}, "(ζ, ζ, 0)": {"ζ = 0": [0, 0, 0, 51, 51, 75, 105, 105, 121, 125, 126, 178, 178, 179, 187, 195, 201, 226, 609, 660, 660, 669, 1597, 1676], "ζ = 1/6*": [50, 57, 70, 72, 77, 94, 115, 121, 128, 134, 143, 161, 179, 181, 186, 192, 211, 218, 603, 640, 663, 696, 1583, 1645], "ζ = 1/4": [52, 65, 87, 89, 91, 99, 119, 129, 133, 146, 150, 153, 179, 182, 192, 196, 210, 211, 609, 635, 653, 707, 1592, 1622], "ζ = 1/3*": [49, 76, 91, 95, 98, 98, 110, 142, 143, 145, 148, 149, 179, 181, 199, 199, 207, 207, 617, 640, 641, 711, 1605, 1605], "ζ = 1/2": [59, 65, 69, 76, 85, 112, 117, 118, 127, 142, 155, 169, 179, 182, 183, 196, 209, 219, 597, 642, 674, 693, 1594, 1621]}, "(0, 0, ζ)": {"ζ = 0": [0, 0, 0, 51, 51, 75, 105, 105, 121, 121, 157, 178, 178, 179, 179, 192, 195, 220, 609, 609, 660, 660, 1663, 1676], "ζ = 3/8*": [9, 9, 13, 49, 49, 73, 105, 105, 121, 121, 158, 178, 178, 179, 179, 191, 196, 220, 609, 609, 660, 660, 1663, 1676], "ζ = 3/4*": [18, 18, 25, 46, 46, 68, 106, 106, 120, 120, 160, 178, 178, 179, 179, 189, 197, 220, 609, 609, 660, 660, 1663, 1676], "ζ = 9/8*": [27, 27, 37, 41, 41, 61, 107, 107, 120, 120, 162, 178, 178, 179, 179, 188, 197, 220, 610, 610, 660, 660, 1663, 1676], "ζ = 3/2": [34, 34, 34, 34, 43, 56, 107, 107, 120, 120, 162, 178, 178, 179, 179, 187, 197, 220, 610, 610, 660, 660, 1663, 1676]}}, "density_of_states": {"bin_width_cm-1": 100, "percent_of_modes": [24, 43, 8, 0, 0, 1, 15, 1, 0, 0, 0, 0, 0, 0, 0, 4, 5]}, "mean_frequency_cm-1": 343, "mean_frequency_by_element_cm-1": {"Na": 134, "Zn": 139, "H": 963, "Se": 138}, "debye_temperature_of_the_mean_frequency_K": 659, "widest_gap_cm-1": 872, "branch_groups": [{"branches": 18, "range_cm-1": [0, 226], "kinetic_energy_percent": {"Na": 33, "Se": 33, "Zn": 33}}, {"branches": 4, "range_cm-1": [597, 711], "kinetic_energy_percent": {"H": 99}}, {"branches": 2, "range_cm-1": [1583, 1676], "kinetic_energy_percent": {"H": 99}}], "zero_point_energy_meV_per_atom": 63.9, "vibrational_free_energy_meV_per_atom": {"50 K": 63, "100 K": 59, "200 K": 42, "298 K": 15, "600 K": -104, "1000 K": -316}, "vibrational_entropy_J_per_K_mol_atoms": {"50 K": 3.8, "100 K": 11.2, "200 K": 22.2, "298 K": 29.8, "600 K": 44.8, "1000 K": 56.7}, "isochoric_heat_capacity_J_per_K_mol_atoms": {"50 K": 7.2, "100 K": 13.7, "200 K": 18.0, "298 K": 20.0, "600 K": 22.6, "1000 K": 23.9}, "isochoric_specific_heat_at_298_K_J_per_g_K": 0.475, "mean_on_site_force_constant_N_per_m": {"Na": 26, "Zn": 117, "H": 68, "Se": 111}, "rms_displacement_along_one_axis_at_298_K_Å": {"Na": 0.157, "Zn": 0.12, "H": 0.188, "Se": 0.114}, "rms_displacement_along_one_axis_at_0_K_Å": {"Na": 0.077, "Zn": 0.05, "H": 0.15, "Se": 0.046}, "rms_displacement_by_axis_at_298_K_Å": {"Na": {"c": 0.167, "perpendicular to c": 0.151}, "Zn": {"c": 0.122, "perpendicular to c": 0.12}, "H": {"c": 0.15, "perpendicular to c": 0.204}, "Se": {"c": 0.14, "perpendicular to c": 0.098}}}, "ground_state": {"method": "r²SCAN", "program": "dft", "energy_above_hull_meV_per_atom": 0, "magnetic_order": "none"}, "notes_on_the_results": {"notes": ["The optical frequencies at Γ are without the shift of the longitudinal modes, which takes none above the highest.", "The zone's boundary is listed only where a wave doubles the cell. The softest mode there has 50% of its kinetic energy on Se and 41% on Zn, and moves the atoms mostly perpendicular to c. Na moves furthest."]}, "run_times": {"this_property": ["r²SCAN single point, 33 runs: from 6 s (8 atoms, 128 k-points) to 80 s (16 atoms, 64 k-points) on 4 vCPUs (Intel Xeon), summing to 18 min.", "r²SCAN single point, 29 runs (32 atoms, 32 k-points): 10 to 70 s each on 16 vCPUs, summing to 10 min.", "r²SCAN DFPT permittivity and Born charges with their ground state (8 atoms, 98 k-points, further k-points of its own for the field's response): 45 s on 4 vCPUs (Intel Xeon).", "phonopy, phonon spectrum and thermal properties from given force constants (8 atoms): 3 s on 4 vCPUs (AMD EPYC).", "phonopy, phonon density of states from given force constants (8 atoms): 3 s on 4 vCPUs (AMD EPYC).", "phonopy, phonon dispersion from given force constants (8 atoms): 2 s on 4 vCPUs (AMD EPYC).", "Together these used 3.9 vCPU-hours."]}}